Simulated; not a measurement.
{"formula": "Cr3MnGa2", "space_group": "P4mm", "property": "magnetic moments under pressure", "method": {"name": "r²SCAN, from cells of slightly less and more volume with the shape and atoms relaxed, at 0 K", "program": "dft", "known_error": "In our tests of r²SCAN on three strongly magnetic metals, the net moment's fall with pressure was within 12% of the measured one in two of them, but three times too small in YFe₂, and in 29 crystals whose d ln m/d ln V was 1 or more, another meta-GGA found no magnetic order in half, and typically differed by a factor of two in the rest."}, "notes": ["r²SCAN can give V, Cr or Mn moments that are too large, or that the real metal lacks, and may then make it far too soft. In one test, on ten metals in which a third or more of the atoms were of those elements and had at least 1 μB, three bulk moduli were 24 to 43% below the measured ones, and the rest within 18%.", "The remaining notes are on the crystal's structure and ground state.", "r²SCAN puts the magnetic metals Cr, Fe and Co too low in energy beside many of their compounds, so one that has been made can seem unstable, most of all where that element is among its competing phases.", "r²SCAN can give a metal moments that are too large, or that the real one lacks, and can choose the wrong order.", "r²SCAN's large moments on Cr made several metals' volumes over 5% too large in our tests."], "caution": "Some of these results are doubtful; see the notes after them.", "structure": {"cell": {"a": 3.088, "c": 8.771}, "sites": [["Cr", "1a", 0, 0, 0], ["Cr", "1a", 0, 0, 0.3425], ["Cr", "1b", 0.5, 0.5, 0.4975], ["Mn", "1b", 0.5, 0.5, 0.8399], ["Ga", "1a", 0, 0, 0.6703], ["Ga", "1b", 0.5, 0.5, 0.1727]], "relaxed_in": "r²SCAN", "starting_structure": "a calculated one, made by putting other elements into a structure from the Materials Project or the Crystallography Open Database and relaxing it with the learned potential PET-OMat"}, "values": {"log_moment_slope_with_log_volume": 1.25, "hydrostatic_bulk_modulus_GPa": 89.4}, "ground_state": {"method": "r²SCAN", "program": "dft", "energy_above_hull_meV_per_atom": 39, "magnetic_order": "ferrimagnetic", "kind_of_order_is_decided_in_this_method": false}, "notes_on_the_results": {"notes": ["With 2% less and more volume (steps of 0.02 in ln V), and the shape and atoms relaxed, in the same magnetic order, the pressure changes by +1.86 and −1.71 GPa, which is a bulk modulus of 89.4 GPa. Each 1% of volume changes a by 0.32% and c by 0.36%.", "The integral of the spin density's size, which is 2.22 μB per atom, changes by −2.57% when squeezed and by +2.43% when stretched, so d ln m/d ln V is 1.25. The net moment changes by +0.048 and −0.044 μB per formula unit.", "In this method a strain lowers the structure's energy, so it is mechanically unstable, and these results are for it with its symmetry kept.", "The remaining notes are on the crystal's structure and ground state.", "The magnetic order is undecided, since the lowest states are too close to rank with confidence."]}, "run_times": {"this_property": ["r²SCAN relaxation in a fixed cell, 7 runs (6 atoms, 968 k-points, spin-polarised): from 15 s (3 steps) to 23 s (4 steps) on 16 vCPUs (AMD EPYC), summing to 2.1 min."]}}